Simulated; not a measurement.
{"formula": "SrPd5Te2", "space_group": "Immm", "property": "Bader charges", "method": {"name": "r²SCAN, with Bader's analysis of the density", "program": "our DFT code", "known_error": "In our tests on over 100 crystals, our DFT code's and VASP's mean charges of an element differed by 0.01 e in the median, and by about 0.3 e at most, in perchlorates, where our DFT code's match a calculation with all the electrons."}, "notes": ["Sites are numbered by element in the order of the structure's list, and are given only where an element's atoms differ by 0.05 e or more.", "A Bader charge is not an oxidation state: in a salt it's usually smaller, and in an alloy it also counts how the atoms share the space.", "Our own script averages the atoms' charges, and gives any maximum of the density on a bond between two like atoms of a non-metal or metalloid to those atoms.", "Electrons between the atoms, as in an electride, count as an atom's unless the density has a maximum there.", "The values leave out spin–orbit coupling."], "values": {"mean_charges_e": {"Sr": 1.46, "Pd": -0.28, "Te": -0.03}, "charges_of_unlike_sites_e": {"Pd1": -0.22, "Pd2": -0.29}, "mean_basin_volumes_Å3": {"Sr": 19.3, "Pd": 19.6, "Te": 23.6}}, "structure": {"cell": {"a": 4.348, "b": 7.342, "c": 10.325}, "sites": [["Sr", "2a", 0, 0, 0], ["Pd", "2d", 0.5, 0, 0.5], ["Pd", "8l", 0, 0.1861, 0.3637], ["Te", "4j", 0.5, 0, 0.2515]], "relaxed_in": "r²SCAN", "starting_structure": "a calculated one from the Alexandria database"}, "ground_state": {"method": "r²SCAN", "program": "our DFT code", "energy_above_hull_meV_per_atom": 123, "magnetic_order": "none"}, "run_times": {"this_property": ["Our DFT code, r²SCAN single point with Bader charges (8 atoms, 540 k-points): 23 s on 4 vCPUs (AMD EPYC)."]}}